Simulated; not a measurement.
{"formula": "Ag2MgSnS4", "space_group": "P-42m", "property": "point defect", "of": {"defect": "N on S's site"}, "method": {"name": "HSE06 supercell at one k-point, with the atoms held where r²SCAN left them after a search in PBEsol, and corrected for its size", "program": "VASP 6.6.1, with our DFT code for the band gap and the permittivities, and pydefect 0.10.1 for the correction"}, "notes": ["Charges from +1 to −1 were calculated, in a supercell of 48 atoms whose images lie 10.0 Å apart. There, at one mean-value k-point, away from Γ, VASP relaxed ten defect structures with PBEsol, and then, with r²SCAN, the best at each charge that the defect held. A relaxation stops, often at its first step in the second functional, once it is predicted to gain under 4 meV more in the first or 8 meV in the second, and that gain is counted. One that runs out of steps may have up to 50 meV left. The size correction (after Kumagai and Oba) uses a static permittivity of 8.3 to 8.6 by axis.", "Only the nearest neighbours are listed, so longer bonds may be left out.", "The remaining notes are on the crystal's structure and ground state.", "r²SCAN puts Cu's and Ag's filled d levels too high, so such a compound's gap is typically 0.6 to 1.1 eV too narrow, and can close."], "caution": "The crystal's structure or ground state is in some doubt; see the notes after the results.", "structure": {"cell": {"a": 5.65, "c": 5.98}, "sites": [["Ag", "2e", 0.5, 0, 0], ["Mg", "1b", 0.5, 0.5, 0.5], ["Sn", "1c", 0, 0, 0.5], ["S", "4n", 0.2471, 0.2471, 0.2653]], "relaxed_in": "r²SCAN", "starting_structure": "a calculated one, made by putting other elements into a structure from the Materials Project or the Crystallography Open Database and relaxing it with the learned potential PET-OMat"}, "values": {"host_band_gap_eV": 1.59, "stable_charges": [0, -1], "transition_levels": [{"charges": "0/-1", "above_valence_band_eV": 0.75, "below_conduction_band_eV": 0.85}]}, "ground_state": {"method": "r²SCAN", "program": "our DFT code", "energy_above_hull_meV_per_atom": 22, "magnetic_order": "none"}, "notes_on_the_results": {"notes": ["VASP then ran HSE06 on three of the defect's structures and on the perfect cell, with the atoms held. Those are the states that were stable in r²SCAN or might become so, and the hybrid hasn't tested any other charge. The valence-band top is the perfect cell's highest level, moved by r²SCAN's step from its k-point to the true top, and the gap of 1.6 eV is HSE06's by our DFT code. These values leave out spin–orbit coupling, which narrows the ground state's gap by 0.02 eV.", "As the Fermi level rises through the gap, the defect's charge goes from 0 to −1. (0/−1) lies 0.75 eV above the valence-band top and 0.85 eV below the conduction-band bottom. No positive state was found to be stable in the gap.", "Counting from the valence-band top, the study from r²SCAN's energies, in the same gap, has (0/−1) at 0.90 eV.", "At a charge of −1, it has 1 Sn at 1.99 Å, 1 Mg at 2.00 Å and 2 Ag at 2.23 Å, where S had 1 Sn at 2.42 Å, 1 Mg at 2.46 Å and 2 Ag at 2.55 Å. At a charge of 0, with one unpaired electron and 48% of the atoms' spin on one N, it has 1 Mg at 2.06 Å, 1 Sn at 2.06 Å and 2 Ag at 2.18 Å, where S had 1 Sn at 2.42 Å, 1 Mg at 2.46 Å and 2 Ag at 2.55 Å, and lies 0.3 Å off the site.", "The remaining notes are on the crystal's structure and ground state.", "Another structure of this formula, one from Alexandria in space group I-4, lies 17 meV per atom below the crystal."], "on_the_method": {"known_error": "Only two deep acceptors' levels were checked, which were 0.06 and 0.13 eV deeper than measured."}}, "run_times": {"this_property": ["Our DFT code, r²SCAN single point (8 atoms, 48 k-points): 9 s on 4 vCPUs (Intel Xeon).", "Our DFT code, HSE06 single point with band energies (8 atoms, 5×5×5 k-mesh, bands at 3 k-points): 49 s on 16 vCPUs (AMD EPYC).", "Our DFT code, r²SCAN single point with band energies (8 atoms, 5×5×5 k-mesh, bands at 4 k-points): 13 s on 4 vCPUs (Intel Xeon).", "Our DFT code, r²SCAN DFPT Γ-point phonons, permittivity and Born charges with their ground state (8 atoms, 128 k-points, further k-points of its own for the field's response): 35 s on 16 vCPUs (AMD EPYC).", "pydefect, finite-size charge corrections, 16 runs: 2 to 4 s each on 4 vCPUs, summing to 36 s.", "Its runs, timed or not, include those on the perfect crystal, and the semilocal search for the defect's structures."]}}